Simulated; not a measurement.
{"formula": "AmMg2FeH8", "space_group": "P-3m1", "property": "relaxed structure and formation energy", "method": {"name": "r²SCAN", "program": "dft", "known_error": "On compounds of Pa to Cm in our tests, with or without rVV10, it missed over 50 measured formation enthalpies by 0.07 to 0.08 eV per atom and 147 volumes by 2.2% on average."}, "notes": ["DFT took every step of the relaxation. No distortion of lower symmetry was looked for, except any that an order of spins or orbitals brings, so the crystal may be unstable against one.", "The values with spin–orbit coupling rest on a further run, with no atom moved and the spins started along c. All the others leave it out. With Pa to Cm we haven't tested the coupling's effect on the formation energy against measurement, and it can differ much between functionals and between programs.", "The hull is built from a list of measured and predicted phases of these elements, in the same method. Most of those were relaxed by a learned potential and then loosely by DFT, which in a few left the potential's cell as it was.", "In our tests the cohesive energies of 22 transition metals missed by 0.4 eV per atom on average, and a compound carries its elements' errors in proportion.", "In our tests the cohesive energies of Th to Cm missed by up to 1 eV per atom.", "The density takes Am's mass number as 243.", "The states at the Fermi level are averaged over about 0.1 eV.", "The formation energy leaves out zero-point energy, which matters with so much hydrogen.", "A label such as H1 counts that element's sites, in the structure's order.", "Our list of phases has no other structure of this formula, so none was compared.", "Nearly all the compounds of Am from which the hull is built are copies of like elements' compounds, so a missing competing phase is likelier than usual.", "A partly filled 5f shell has several states in r²SCAN, and a calculation can end in one that is up to 0.1 eV per atom above the lowest, with another gap and another ranking of the magnetic orders. In our tests, r²SCAN's volumes for metals with moments on americium ran from 4 to 15% too large. In our tests against measurement, r²SCAN bound trivalent americium too weakly, by about 0.8 eV for each Am atom, and tetravalent by 0.4. So it can make americium divalent where it really isn't.", "The moments on americium are the spins alone, without the orbital moment. In trivalent americium, the usual kind, the orbital moment cancels the spin, so americium may really have no moment.", "Americium has no stable isotope, so this crystal is radioactive.", "r²SCAN can give a metal moments that are too large, or that the real one lacks, and can choose the wrong order."], "structure": {"cell": {"a": 4.428, "c": 6.356}, "sites": [["Am", "1a", 0, 0, 0], ["Mg", "2d", "1/3", "2/3", 0.3738], ["Fe", "1b", 0, 0, 0.5], ["H", "2d", "1/3", "2/3", 0.0712], ["H", "6i", 0.1616, 0.8384, 0.6498]], "relaxed_in": "r²SCAN", "before_relaxation": {"source": "a calculated one, made by putting other elements into a structure from the Materials Project or the Crystallography Open Database, with its cell estimated from like compounds, by learned potentials and a fit to DFT's volumes", "space_group": "P-3m1", "cell": {"a": 4.424, "c": 6.442}, "sites": [["Am", "1a", 0, 0, 0], ["Mg", "2d", "1/3", "2/3", 0.3765], ["Fe", "1b", 0, 0, 0.5], ["H", "2d", "1/3", "2/3", 0.081], ["H", "6i", 0.1618, 0.8382, 0.6453]]}}, "values": {"formation_energy_eV_per_atom": -0.389, "energy_above_hull_meV_per_atom": 0, "cohesive_energy_eV_per_atom": 2.81, "band_gap_eV": 0.0, "states_at_fermi_level_per_eV_per_atom": 0.05, "unenhanced_sommerfeld_coefficient_mJ_per_K2_per_mol_of_atoms": 0.11, "density_g_per_cm3": 5.47, "volume_Å3_per_atom": 8.99, "magnetic_order": "ferromagnetic", "kind_of_order_is_decided_in_this_method": true, "net_moment_μB_per_formula_unit": 7.0, "formation_energy_with_spin_orbit_eV_per_atom": -0.379, "band_gap_with_spin_orbit_eV": 0.0, "states_at_fermi_level_with_spin_orbit_per_eV_per_atom": 0.13, "dimensions_of_bonding": 3, "is_polar": false, "nearest_neighbours_Å": {"Fe–H": 1.56, "Mg–H": 1.92, "Am–H": 2.55}, "neighbours": {"Am": "12 H (6 at 2.55 and 6 at 2.60 Å) [distorted AmH₁₂ icosahedron]", "Mg": "10 H (1 at 1.92, 3 at 2.19 and 6 at 2.22 Å)", "Fe": "6 H at 1.56 Å [FeH₆ octahedron, angles 87 to 93°]", "H1": "1 Mg at 1.92 Å and 3 Am at 2.60 Å", "H2": "1 Fe at 1.56 Å, 3 Mg (1 at 2.19 and 2 at 2.22 Å) and 1 Am at 2.55 Å"}, "shortest_distances_of_other_pairs_Å": {"Mg–Fe": 2.68, "Mg–Mg": 3.02, "Am–Fe": 3.18, "Am–Mg": 3.49}, "lowest_mixture_of_other_formulas": [{"formula": "Mg2FeH6", "space_group": "Fm-3m", "share_of_atoms": 0.75, "formation_energy_eV_per_atom": -0.32, "structure_is_from": "the Materials Project"}, {"formula": "AmH2", "space_group": "Pnma", "share_of_atoms": 0.25, "formation_energy_eV_per_atom": -0.592, "structure_is_by_analogy": true}], "energy_above_that_mixture_meV_per_atom": -1}, "notes_on_the_results": {"notes": ["Through its 12 H, Am shares faces with 6 Mg and 2 Fe, edges with 6 Am, and corners with 6 Mg. Through its 10 H, Mg shares faces with 3 Am, 3 Mg and 3 Fe, and corners with 3 Am and 6 Mg. Through its 6 H, Fe shares faces with 2 Am and 6 Mg.", "The formation energy is relative to distorted double hcp Am (antiferromagnetic in r²SCAN, unlike the real metal), hcp Mg, ferromagnetic bcc Fe and H₂ molecules.", "The relaxed crystal is itself among the listed phases, one built by analogy with a form of SrMg₂FeH₈.", "It has no gap, as the valence and conduction bands overlap, by at least 0.56 eV. DFT can miss strong correlation in the 5f bands of americium, so the real states at the Fermi level may be quite different.", "With spin–orbit coupling it has no gap, as the valence and conduction bands, of both spins together, overlap by at least 0.55 eV. Without it there is none, as they overlap by at least 0.56 eV. The two overlaps come from different k-points, so a change in them needn't all be the coupling's."]}, "run_times": {"relaxation_and_ground_state": ["r²SCAN single point, 5 runs (12 atoms, spin-polarised): from 20 s (100 k-points) to 41 s (384 k-points, light settings) on 4 vCPUs (Intel Xeon), summing to 2.5 min.", "r²SCAN single point, 10 runs (spin-polarised): from 8 s to 32 s (both of those: 24 atoms, 192 k-points, light settings) on 16 vCPUs, summing to 3.3 min.", "r²SCAN relaxation (12 atoms, 450 k-points, spin-polarised, 6 steps): 38 s on 16 vCPUs (Intel Xeon).", "r²SCAN single point with band energies, 6 runs (12 atoms, 968 k-points, spin-polarised): from 10 s (bands at 24 k-points) to 31 s (bands at 231 k-points) on 16 vCPUs, summing to 2.4 min.", "r²SCAN single point with density of states (12 atoms, 240 k-points, 1,920-point k-mesh for the density of states, spin-polarised): 15 s on 16 vCPUs (Intel Xeon).", "r²SCAN+SOC single point with density of states (12 atoms, 240 k-points, 1,920-point k-mesh for the density of states): 26 s on 16 vCPUs (AMD EPYC).", "r²SCAN+SOC single point with band energies (12 atoms, 240 k-points, bands at 12 k-points): 39 s on 16 vCPUs (Intel Xeon).", "Together these used 2.2 vCPU-hours."]}}